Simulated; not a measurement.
{"formula": "Co2GeO3", "space_group": "P-1", "property": "lattice thermal conductivity", "of": {"temperature_K": 600}, "method": {"name": "the phonons' Boltzmann equation with three-phonon, four-phonon and isotope scattering but none by spins, and wave-like tunnelling between branches, on forces from r²SCAN+U", "program": "The DFT code, phono3py 4.13 and FourPhonon 1.3, with our own scripts for the force constants", "known_error": "In our test of r²SCAN near 300 K on 7 crystals with such strongly damped phonons, it was typically a factor of 1.4 from the measured value, and mostly too low. None of those was a metal or a magnet, or held hydrogen."}, "notes": ["The crystal is taken as perfectly ordered, and any mixing of its elements on one kind of site, as in a solid solution, would usually lower the conductivity, and greatly if their masses differ widely.", "The conductivity is a mean over directions, for the perfect lattice as it is at 0 K, whether or not that survives to this temperature.", "The force constants were fitted to the forces in 70 randomly displaced supercells, with Born charges found by perturbation theory with PBEsol+U, on the crystal as relaxed in that, with a U of 3.32 eV on Co.", "The forces are those of the antiferromagnetic state that was calculated, at 0 K. Heat that the spins carry is left out, and so is their scattering of phonons. That scattering would lower the lattice's part, above all where the spins are disordered. In our test at 300 K, MnF₂, MnO and MnTe, and NiO and Fe₂O₃ with a U, came out at 0.7 to 1.4 times their measured conductivities, but Cr₂O₃ at 3.4 times.", "The strongest bonds set the cubic forces' share, which says little of a loosely held atom.", "The carriers' medians are weighted by the heat that each mode carries, and that of the free path needn't be the product of the other two. These medians follow whichever modes still carry the heat, so more scattering can raise them.", "Branches are counted from the lowest at each wavevector.", "The phonons' mesh has 729 wavevectors, and a listed mode's share of the heat is that of all its equivalent wavevectors together. The modes nearest Γ also stand for the longer waves that the mesh misses, so their shares, and those of the lowest frequencies, depend on the mesh.", "Tunnelling between branches is in the conductivity, and is left out of the shares of the heat and of the medians.", "An element's sites are numbered in the order in which the structure lists them.", "The heat capacity and the diffusivity too are the vibrations' alone.", "Wavevectors q are in the reciprocal axes of the conventional cell.", "The remaining notes are on the crystal's structure and ground state.", "In our tests on oxides, the gap in r²SCAN with a U missed measured ones by 0.5 eV on average, and was about as often too wide as too narrow.", "r²SCAN+U can choose the wrong magnetic order, or give one to a crystal that really has none."], "caution": "Some of these results are doubtful; see the notes after them.", "values": {"conductivity_W_per_m_K": 2.4, "conductivity_by_axis_W_per_m_K": {"a": 2.5, "b": 1.9, "c": 2.8}, "principal_conductivities_W_per_m_K": [1.8, 2.3, 2.9], "isotopically_pure_conductivity_W_per_m_K": 2.4, "conductivity_in_100_nm_grains_W_per_m_K": 1.9, "conductivity_by_axis_within_one_100_nm_grain_W_per_m_K": {"a": 2.1, "b": 1.6, "c": 2.2}, "frequency_below_which_heat_is_carried_in_100_nm_grains_cm-1": {"50%": 59, "90%": 195}, "percent_of_heat_by_the_lowest_three_branches_in_100_nm_grains": 74, "lattice_thermal_diffusivity_mm2_per_s": 0.75, "isochoric_heat_capacity_MJ_per_m3_K": 3.14, "heat_carriers": {"median_free_path_nm": 15, "median_speed_km_per_s": 2.5, "median_lifetime_ps": 5.1, "percent_of_heat_capacity_that_carries_half_the_heat": 0.62}, "frequency_below_which_heat_is_carried_cm-1": {"50%": 51, "90%": 166}, "percent_of_heat_by_frequency_cm-1": {"0 to 50": 47, "50 to 100": 34, "100 to 150": 7, "150 to 200": 4, "200 to 250": 2, "250 to 300": 1, "over 300": 4}, "percent_of_heat_by_branch": {"1": 26, "2": 31, "3": 22, "4": 3, "5": 2, "6": 1, "7 to 36": 14}, "modes_that_carry_the_most_heat": [{"branch": 1, "at": "q = (0, 0, 1/9)", "equivalent_wavevectors": 2, "frequency_cm-1": 15, "speed_km_per_s": 2.5, "lifetime_ps": 100, "percent_of_heat": 3.8}, {"branch": 2, "at": "q = (0, 0, 1/9)", "equivalent_wavevectors": 2, "frequency_cm-1": 18, "speed_km_per_s": 3.0, "lifetime_ps": 57, "percent_of_heat": 3.2}, {"branch": 3, "at": "q = (0, 0, 1/9)", "equivalent_wavevectors": 2, "frequency_cm-1": 34, "speed_km_per_s": 5.5, "lifetime_ps": 16, "percent_of_heat": 2.8}, {"branch": 2, "at": "q = (1/9, −1/9, 0)", "equivalent_wavevectors": 2, "frequency_cm-1": 23, "speed_km_per_s": 2.7, "lifetime_ps": 47, "percent_of_heat": 2.8}, {"branch": 2, "at": "q = (1/9, 0, 0)", "equivalent_wavevectors": 2, "frequency_cm-1": 24, "speed_km_per_s": 3.0, "lifetime_ps": 26, "percent_of_heat": 1.8}, {"branch": 2, "at": "q = (0, 1/9, 0)", "equivalent_wavevectors": 2, "frequency_cm-1": 21, "speed_km_per_s": 2.8, "lifetime_ps": 29, "percent_of_heat": 1.8}, {"branch": 3, "at": "q = (1/9, −1/9, 0)", "equivalent_wavevectors": 2, "frequency_cm-1": 42, "speed_km_per_s": 4.9, "lifetime_ps": 9.1, "percent_of_heat": 1.8}, {"branch": 3, "at": "q = (−1/9, 1/9, 1/9)", "equivalent_wavevectors": 2, "frequency_cm-1": 56, "speed_km_per_s": 4.9, "lifetime_ps": 8.9, "percent_of_heat": 1.4}], "heat_capacity_weighted_anharmonic_linewidth_percent_of_frequency": 6.6, "cubic_forces_at_classical_thermal_displacements_percent_of_harmonic": 27, "four_phonon_percent_of_heat_carrying_phonons_scattering": 12, "tunnelling_percent_of_conductivity": 20}, "structure": {"cell": {"a": 5.024, "b": 5.338, "c": 6.082, "alpha": 90.89, "beta": 92.87, "gamma": 113.14}, "sites": [["Co", "2i", 0.0222, 0.3579, 0.2044], ["Co", "2i", 0.2265, 0.9274, 0.3757], ["Ge", "2i", 0.3891, 0.3154, 0.7594], ["O", "2i", 0.0423, 0.2849, 0.8819], ["O", "2i", 0.1794, 0.2737, 0.4857], ["O", "2i", 0.3607, 0.9505, 0.718]], "relaxed_in": "r²SCAN+U (U = 2.3 eV on Co)", "starting_structure": "a calculated one from the Alexandria database"}, "ground_state": {"method": "r²SCAN+U", "program": "dft", "energy_above_hull_meV_per_atom": 261, "magnetic_order": "antiferromagnetic"}, "notes_on_the_results": {"notes": ["The direction of the lowest principal value lies 10° from the normal to a and c.", "The conductivity would be 12% higher without four-phonon scattering, and 1% lower in the relaxation-time approximation.", "Our own correction for the longest sound waves, which phono3py's mesh samples poorly, gives 12% of the conductivity.", "The grains' walls are taken to scatter every phonon. The conductivity in grains includes 0.47 W/(m K) of tunnelling, which was calculated again with the walls' scattering added to the modes' widths. The values by axis within one grain include tunnelling.", "Tunnelling isn't calculated again for the mean values without four-phonon scattering and with one isotope of each element, but is held at 0.47 W/(m K).", "By the fitted force constants, the lowest optical mode at Γ is 89 cm⁻¹, with 45% of its kinetic energy on Co (41% on Co1), 43% on Ge and 12% on O; and the lowest mode of the waves that double the cell, at q = (1/2, 1/2, 0), is 51 cm⁻¹, with 60% of its kinetic energy on Co (38% on Co1 and 22% on Co2), 25% on Ge and 15% on O. A mode can be low because its atoms are heavy, so these shares needn't show which atom is held most loosely.", "At 600 K its phonons are strongly damped. Heat then also shifts their frequencies, which is left out, and can change the value by a third or more.", "A separate calculation of its harmonic spectrum, by frozen waves, found no imaginary mode at its own wavevectors.", "The remaining notes are on the crystal's structure and ground state.", "The crystal's relaxation began in space group C2/c with 12 atoms in the primitive cell, and didn't keep that symmetry.", "The lowest calculated mixture of competing phases rests on the fitted energy of Co, with which that metal's compounds are usually off by 0.1 eV for each of its atoms, and seldom by over 0.3. Alloys and other metal-rich compounds of Co are left out in r²SCAN+U, and one of them might lower the mixture."]}, "run_times": {"this_property": ["Drawing of randomly displaced supercells: 2 s on 4 vCPUs (Intel Xeon).", "r²SCAN+U single point, 74 runs (spin-polarised): from 53 s (72 atoms, 8 k-points) to 5.1 min (120 atoms, 12 k-points) on 16 vCPUs, summing to 2.9 h.", "PBEsol+U single point, 4 runs (24 atoms, spin-polarised): from 10 s (18 k-points, light settings) to 32 s (32 k-points) on 4 vCPUs (AMD EPYC), summing to 75 s.", "PBEsol+U single point (24 atoms, 126 k-points, spin-polarised): 20 s on 16 vCPUs (AMD EPYC).", "PBEsol+U search for the lowest filling of the orbitals, 2 runs (24 atoms, 12 k-points, spin-polarised, light settings): 15 to 98 s each on 4 vCPUs (AMD EPYC).", "PBEsol+U relaxation (24 atoms, 32 k-points, spin-polarised, 7 steps): 19 s on 16 vCPUs (AMD EPYC).", "PBEsol+U single point with band energies, 3 runs (24 atoms, 126 k-points, spin-polarised): from 22 s (bands at 30 k-points) to 59 s (bands at 140 k-points) on 16 vCPUs (AMD EPYC), summing to 1.9 min.", "PBEsol+U DFPT permittivity and Born charges with their ground state (24 atoms, 80 k-points, 320-point k-mesh for the field's response in a reduced basis, spin-polarised): 8.8 min on 32 vCPUs (AMD EPYC).", "phono3py and FourPhonon, phonon Boltzmann transport with three-phonon scattering and randomly sampled four-phonon processes, after a fit of force constants to given forces (12 atoms, 729 three-phonon q-points): 8.2 min on 16 vCPUs (Intel Xeon).", "Together these used 55 vCPU-hours."]}}